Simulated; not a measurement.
{"material": "LaB₆ on GaN(000-1)", "family": "contacts to nitride semiconductors", "design": {"semiconductor": "GaN", "face": "(000-1)", "contact": "LaB6"}, "name": "LaB₆ on GaN(000-1)", "semiconductor": "GaN", "semiconductor_face": "(000-1)", "contact": "LaB6", "contact_structure": "relaxed from COD 2104747", "contact_space_group": "Pm-3m", "spin": "none, so any magnetic order is left out", "terminating_element": null, "segregated_element": null, "method": "Periodic cells of alternating semiconductor and contact, each with two interfaces and its own orientation of the contact, which takes the strain. The learned potential PET-MAD chose each cell's endings and arrangement. Our DFT code then relaxed all but the semiconductor's middle in r²SCAN (PAW, 480 eV). A barrier joins r²SCAN's Fermi level to the bulk's HSE06 band edges through the electrostatic potential in that middle, with spin–orbit coupling in the valence edge. It is the named face's, and the interface energy is the mean of that face's and the opposite one's. The interface energy is against the bulk semiconductor and the strained contact, whose strain energy is the learned potential's, at the chemical potentials given, which are in the middle of any range that is left free, and against the pure element for any added atoms. That with no reservoir has each cell at the potentials that favour it least, of those that the two crystals allow. A relaxation has settled once its forces are under 0.12 eV/Å and the next step promises under 0.03 eV, or once they are under 0.35 eV/Å and two steps have gained under 0.03 eV.", "check_against_measurements": {"summary": "This method failed its comparison with measurements on such contacts. Against published electron barriers of 13 contacts on GaN and AlN, it was 1.16 eV off (root mean square), though studies of n-type and p-type layers differ by more than that among themselves. Within one study, the difference between two contacts was 1.00 eV off, which is worse than the 0.42 eV of predicting none. AlGaN₂, BN, most compounds and interface energies are unchecked. That comparison came before the search was made to favour stoichiometric faces, and a rerun of most of its cases was still worse than predicting none. The calculated gaps of GaN and AlN are 3.15 and 5.61 eV, against a measured 3.43 (Liu et al., MRS Proceedings) and 6.02 (Physical Review B 82, 075208, 2010). So these values are this method's, and aren't known to be a real contact's.", "properties": {}}, "notes": ["with one cell, the barrier is that of the arrangement found, and another search could give a different one", "on this polar face the barrier is rough, as the potential's slope in the semiconductor's middle is followed in a straight line to the face", "every interface is clean and at 0 K; the search lets the outer 3 to 4 Å of each crystal mix, which for a reactive metal can take up most or all of the contact, as that may be only 11 Å thick", "the search is short and can miss the lowest arrangement, and the barriers have no image lowering or band bending", "the k-mesh is shifted to leave out the zone's centre, so states at a band's very edge aren't sampled; a negative barrier means that the Fermi level lies in the band, and its size is rough", "VASP supplied the band edges' small steps from the k-mesh to the true extrema, and the spin–orbit shift", "in choosing the cells, any more or less N than a stoichiometric face has was priced at whichever end of the semiconductor's range of chemical potentials favours it least", "the search could add or remove outer atoms, so the element that meets the contact needn't be the one that usually ends this face"], "electron_barrier_eV": 1.03, "hole_barrier_eV": 2.13, "hse06_band_gap_eV": 3.15, "interface_energy_J_per_m2": 2.24, "interface_energy_with_no_reservoir_J_per_m2": 2.87, "values_are": "means over the cells", "cells_without_a_result": 0, "barrier_standard_error_eV": 0.27, "barrier_standard_error_is": "from the 0.27 eV by which such a contact's cells usually scatter", "chemical_potentials_against_the_elements_eV": {"Ga": -0.65, "N": -0.65, "La": -2.2, "B": -0.37}, "cells": [{"contact_face": "(110)", "contact_strains_percent": [2.4, -6.0], "area_angstrom2": 70.4, "formula": "B75Ga72La15N72", "electron_barrier_eV": 1.03, "hole_barrier_eV": 2.13, "interface_energy_J_per_m2": 2.24, "rough_electron_barrier_at_the_opposite_face_eV": 0.02, "k_mesh": [6, 2, 1], "largest_force_eV_per_angstrom": 0.043, "relaxation_settled": true, "thickest_mixed_layer_angstrom": 0.0, "contact_atoms": 90, "contact_atoms_over_3.6_angstrom_from_the_semiconductors": 63, "structure_from_the_learned_potential": {"lattice_angstrom": [[4.783, 2.761, 0.0], [-6.377, 11.045, 0.0], [0.044, 6.073, 37.347]], "species": ["La", "La", "La", "B", "B", "B", "B", "B", "B", "B", "B", "B", "B", "B", "B", "B", "B", "B", "B", "B", "B", "B", "B", "B", "B", "La", "B", "B", "La", "La", "Ga", "Ga", "Ga", "Ga", "N", "N", "N", "N", "N", "N", "Ga", "Ga", "N", "N", "Ga", "Ga", "Ga", "Ga", "Ga", "Ga", "N", "N", "N", "N", "Ga", "N", "Ga", "Ga", "N", "N", "N", "Ga", "Ga", "Ga", "Ga", "Ga", "Ga", "Ga", "Ga", "Ga", "N", "N", "N", "N", "N", "N", "N", "N", "Ga", "Ga", "Ga", "Ga", "Ga", "Ga", "Ga", "Ga", "N", "N", "N", "N", "N", "N", "N", "N", "Ga", "Ga", "Ga", "Ga", "Ga", "Ga", "Ga", "Ga", "N", "N", "N", "N", "N", "N", "N", "N", "Ga", "Ga", "Ga", "Ga", "Ga", "Ga", "Ga", "Ga", "N", "N", "N", "N", "N", "N", "N", "N", "Ga", "Ga", "Ga", "Ga", "Ga", "Ga", "Ga", "Ga", "N", "N", "N", "N", "N", "N", "N", "N", "Ga", "Ga", "Ga", "Ga", "Ga", "Ga", "Ga", "Ga", "N", "N", "N", "N", "N", "N", "N", "N", "Ga", "Ga", "Ga", "Ga", "Ga", "Ga", "Ga", "Ga", "N", "N", "N", "N", "N", "N", "N", "N", "B", "B", "B", "La", "La", "La", "B", "B", "B", "B", "B", "B", "B", "B", "B", "B", "B", "B", "B", "B", "B", "B", "B", "B", "La", "La", "La", "B", "B", "B", "B", "B", "B", "B", "B", "B", "B", "B", "B", "B", "B", "B", "B", "B", "B", "La", "La", "La", "B", "B", "B", "B", "B", "B", "B", "B", "B", "B", "B", "B"], "cartesian_positions_angstrom": [[-0.097, 3.106, -15.631], [-4.313, 10.485, -15.71], [-2.217, 6.787, -15.615], [1.836, 5.239, -15.608], [2.742, 3.75, -15.613], [-0.246, 8.94, -15.609], [-2.375, 12.624, -15.628], [-1.497, 11.119, -15.629], [0.583, 7.41, -15.614], [-7.039, 11.361, -14.655], [-2.801, 4.013, -14.724], [0.475, 5.898, -14.615], [-3.785, 13.264, -14.713], [-4.924, 7.702, -14.644], [-1.656, 9.576, -14.733], [-0.392, 5.399, -13.11], [-4.665, 12.771, -13.329], [-1.928, 4.523, -13.376], [-6.196, 11.847, -13.171], [-4.079, 8.196, -13.156], [-2.533, 9.063, -13.385], [-0.61, 3.713, -12.794], [-3.871, 9.865, -12.857], [-2.565, 7.522, -12.73], [0.306, 2.437, -12.746], [2.272, 4.46, -13.009], [-4.665, 11.182, -12.881], [-1.953, 6.07, -12.794], [-1.927, 11.868, -13.041], [0.131, 8.198, -13.004], [1.536, 2.694, -10.694], [-3.384, 10.919, -10.673], [0.04, 5.55, -10.75], [-1.714, 8.232, -10.668], [-1.663, 11.931, -10.317], [1.654, 6.463, -10.088], [3.156, 3.737, -10.192], [0.016, 9.138, -10.215], [-4.846, 11.955, -9.991], [0.114, 3.784, -9.906], [-1.605, 13.92, -10.851], [3.361, 5.688, -10.593], [-3.253, 9.145, -9.978], [-1.466, 6.456, -9.906], [0.068, 10.985, -10.873], [1.809, 8.316, -10.615], [1.57, 0.915, -8.049], [0.037, 3.713, -7.99], [-3.212, 9.181, -8.042], [-1.553, 6.442, -7.989], [-6.405, 11.014, -7.518], [-1.579, 2.756, -7.479], [-4.828, 8.264, -7.515], [-3.192, 5.53, -7.481], [3.179, 3.684, -8.127], [1.619, 2.754, -7.447], [-1.617, 11.95, -8.197], [1.604, 6.444, -8.074], [-3.191, 11.042, -7.498], [0.038, 5.54, -7.392], [-1.589, 8.298, -7.456], [-0.006, 9.189, -8.139], [-4.802, 8.279, -5.522], [-3.187, 11.046, -5.516], [-3.194, 5.528, -5.499], [-1.592, 8.294, -5.49], [-1.588, 2.755, -5.498], [0.015, 5.529, -5.451], [-0.01, -0.015, -5.523], [1.607, 2.755, -5.485], [-1.601, 11.961, -4.886], [-4.791, 11.952, -4.895], [0.0, 9.209, -4.879], [-3.203, 9.201, -4.897], [1.613, 6.451, -4.871], [-1.598, 6.447, -4.878], [3.196, 3.679, -4.879], [0.006, 3.674, -4.876], [-1.594, 11.965, -2.917], [-4.783, 11.965, -2.917], [0.0, 9.204, -2.917], [-3.188, 9.204, -2.917], [1.594, 6.443, -2.917], [-1.594, 6.443, -2.917], [3.188, 3.682, -2.917], [0.0, 3.682, -2.917], [-4.783, 8.284, -2.277], [-3.188, 11.045, -2.277], [-3.188, 5.522, -2.277], [-1.594, 8.284, -2.277], [-1.594, 2.761, -2.277], [0.0, 5.522, -2.277], [0.0, 0.0, -2.277], [1.594, 2.761, -2.277], [-4.783, 8.284, -0.32], [-3.188, 11.045, -0.32], [-3.188, 5.522, -0.32], [-1.594, 8.284, -0.32], [-1.594, 2.761, -0.32], [0.0, 5.522, -0.32], [0.0, 0.0, -0.32], [1.594, 2.761, -0.32], [-1.594, 11.965, 0.32], [-4.783, 11.965, 0.32], [0.0, 9.204, 0.32], [-3.188, 9.204, 0.32], [1.594, 6.443, 0.32], [-1.594, 6.443, 0.32], [3.188, 3.682, 0.32], [0.0, 3.682, 0.32], [-1.594, 11.965, 2.277], [-4.783, 11.965, 2.277], [0.0, 9.204, 2.277], [-3.188, 9.204, 2.277], [1.594, 6.443, 2.277], [-1.594, 6.443, 2.277], [3.188, 3.682, 2.277], [0.0, 3.682, 2.277], [-4.783, 8.284, 2.917], [-3.188, 11.045, 2.917], [-3.188, 5.522, 2.917], [-1.594, 8.284, 2.917], [-1.594, 2.761, 2.917], [0.0, 5.522, 2.917], [0.0, 0.0, 2.917], [1.594, 2.761, 2.917], [-4.78, 8.29, 4.858], [-3.192, 11.051, 4.864], [-3.184, 5.526, 4.858], [-1.59, 8.289, 4.864], [-1.592, 2.764, 4.864], [0.001, 5.52, 4.864], [0.001, 0.004, 4.864], [1.59, 2.761, 4.872], [-1.595, 11.97, 5.506], [-4.788, 11.965, 5.53], [0.009, 9.212, 5.499], [-3.189, 9.21, 5.5], [1.596, 6.444, 5.506], [-1.592, 6.443, 5.5], [3.188, 3.684, 5.517], [-0.005, 3.681, 5.529], [1.59, 6.453, 7.443], [-1.591, 11.964, 7.443], [3.175, 3.678, 7.456], [-1.592, 6.446, 7.441], [-3.189, 9.211, 7.441], [0.022, 9.221, 7.44], [-0.008, 3.688, 7.482], [-4.785, 11.962, 7.483], [-1.58, 8.296, 8.033], [1.591, 2.764, 8.108], [0.005, 5.543, 8.102], [-3.172, 11.046, 8.103], [-3.176, 5.517, 8.105], [-4.785, 8.304, 8.104], [3.161, 5.513, 8.136], [-1.619, 13.793, 8.136], [-1.496, 8.346, 9.943], [-3.176, 10.976, 10.034], [-0.059, 5.577, 10.032], [1.548, 2.742, 10.045], [3.173, 5.548, 10.065], [-6.367, 11.026, 10.066], [-3.19, 5.605, 10.06], [-4.716, 8.249, 10.058], [-0.019, 3.71, 10.612], [-4.774, 11.944, 10.614], [0.024, 9.224, 10.711], [-1.603, 6.511, 10.7], [-3.139, 9.172, 10.7], [3.159, 3.669, 10.771], [1.565, 6.46, 10.828], [-1.598, 11.937, 10.829], [3.148, 3.662, 12.224], [1.371, 6.746, 12.246], [-1.448, 11.626, 12.248], [-2.544, 7.75, 12.627], [-4.568, 11.507, 12.939], [-0.294, 4.112, 12.936], [0.41, 6.763, 13.568], [-1.918, 10.787, 13.572], [1.819, 7.572, 13.582], [-0.512, 11.6, 13.587], [2.435, 3.252, 13.624], [3.857, 4.074, 13.628], [-0.624, 6.372, 14.77], [-2.777, 10.09, 14.772], [-2.105, 5.504, 14.781], [-4.268, 9.241, 14.788], [0.009, 1.854, 14.841], [1.503, 2.715, 14.844], [-2.013, 7.053, 15.632], [-2.881, 8.548, 15.638], [1.388, 1.188, 15.757], [0.122, 3.382, 15.753], [-4.131, 10.738, 15.746], [-0.742, 4.875, 15.745], [-0.062, 9.168, 15.549], [2.092, 5.494, 15.705], [-2.17, 12.871, 15.712], [0.013, 1.855, 16.602], [-2.128, 5.555, 16.553], [-4.232, 9.201, 16.568], [1.492, 2.71, 16.611], [-0.647, 6.412, 16.554], [-2.747, 10.052, 16.55], [3.884, 4.087, 17.855], [1.746, 7.788, 17.825], [-0.365, 11.439, 17.847], [2.406, 3.237, 17.871], [0.269, 6.934, 17.832], [-1.841, 10.584, 17.826], [2.521, 4.764, 18.723], [0.382, 8.445, 18.71], [-1.746, 12.109, 18.715], [3.778, 2.57, 18.732], [1.65, 6.266, 18.708], [-0.486, 9.926, 18.719], [-0.293, 4.123, 18.704], [-2.434, 7.794, 18.652], [-4.552, 11.467, 18.714], [2.431, 3.25, 19.626], [0.286, 6.935, 19.6], [-1.878, 10.577, 19.586], [3.907, 4.1, 19.598], [1.765, 7.79, 19.584], [-0.4, 11.43, 19.618], [1.534, 2.731, 20.906], [-0.611, 6.417, 20.893], [-2.799, 10.052, 20.865], [0.04, 1.869, 20.861], [-2.109, 5.554, 20.865], [-4.295, 9.189, 20.914]]}, "structure_relaxed_in_r2scan": {"lattice_angstrom": [[4.783, 2.761, 0.0], [-6.377, 11.045, 0.0], [-0.054, 6.099, 37.382]], "species": ["La", "La", "La", "B", "B", "B", "B", "B", "B", "B", "B", "B", "B", "B", "B", "B", "B", "B", "B", "B", "B", "B", "B", "B", "B", "La", "B", "B", "La", "La", "Ga", "Ga", "Ga", "Ga", "N", "N", "N", "N", "N", "N", "Ga", "Ga", "N", "N", "Ga", "Ga", "Ga", "Ga", "Ga", "Ga", "N", "N", "N", "N", "Ga", "N", "Ga", "Ga", "N", "N", "N", "Ga", "Ga", "Ga", "Ga", "Ga", "Ga", "Ga", "Ga", "Ga", "N", "N", "N", "N", "N", "N", "N", "N", "Ga", "Ga", "Ga", "Ga", "Ga", "Ga", "Ga", "Ga", "N", "N", "N", "N", "N", "N", "N", "N", "Ga", "Ga", "Ga", "Ga", "Ga", "Ga", "Ga", "Ga", "N", "N", "N", "N", "N", "N", "N", "N", "Ga", "Ga", "Ga", "Ga", "Ga", "Ga", "Ga", "Ga", "N", "N", "N", "N", "N", "N", "N", "N", "Ga", "Ga", "Ga", "Ga", "Ga", "Ga", "Ga", "Ga", "N", "N", "N", "N", "N", "N", "N", "N", "Ga", "Ga", "Ga", "Ga", "Ga", "Ga", "Ga", "Ga", "N", "N", "N", "N", "N", "N", "N", "N", "Ga", "Ga", "Ga", "Ga", "Ga", "Ga", "Ga", "Ga", "N", "N", "N", "N", "N", "N", "N", "N", "B", "B", "B", "La", "La", "La", "B", "B", "B", "B", "B", "B", "B", "B", "B", "B", "B", "B", "B", "B", "B", "B", "B", "B", "La", "La", "La", "B", "B", "B", "B", "B", "B", "B", "B", "B", "B", "B", "B", "B", "B", "B", "B", "B", "B", "La", "La", "La", "B", "B", "B", "B", "B", "B", "B", "B", "B", "B", "B", "B"], "cartesian_positions_angstrom": [[0.003, 3.034, -15.637], [-4.227, 10.482, -15.746], [-2.159, 6.784, -15.627], [1.92, 5.185, -15.61], [2.821, 3.723, -15.641], [-0.158, 8.894, -15.631], [-2.273, 12.581, -15.672], [-1.414, 11.096, -15.668], [0.657, 7.378, -15.607], [-6.965, 11.34, -14.692], [-2.696, 3.981, -14.722], [0.565, 5.866, -14.611], [-3.704, 13.194, -14.797], [-4.839, 7.651, -14.68], [-1.601, 9.548, -14.795], [-0.317, 5.356, -13.108], [-4.589, 12.701, -13.469], [-1.822, 4.482, -13.389], [-6.107, 11.813, -13.213], [-4.0, 8.155, -13.201], [-2.468, 9.021, -13.472], [-0.511, 3.662, -12.786], [-3.78, 9.839, -12.923], [-2.464, 7.501, -12.749], [0.462, 2.418, -12.754], [2.388, 4.384, -13.023], [-4.544, 11.156, -12.922], [-1.885, 6.027, -12.77], [-1.853, 11.836, -13.089], [0.192, 8.177, -13.015], [1.475, 2.72, -10.695], [-3.399, 10.93, -10.729], [0.034, 5.552, -10.743], [-1.698, 8.211, -10.692], [-1.655, 11.937, -10.35], [1.636, 6.471, -10.065], [3.132, 3.743, -10.173], [0.02, 9.133, -10.172], [-4.858, 11.961, -10.003], [0.062, 3.791, -9.886], [-1.63, 13.943, -10.888], [3.323, 5.697, -10.619], [-3.24, 9.153, -10.001], [-1.474, 6.452, -9.882], [0.093, 10.952, -10.892], [1.811, 8.32, -10.626], [1.562, 0.918, -8.078], [0.016, 3.72, -7.989], [-3.213, 9.188, -8.078], [-1.56, 6.447, -7.988], [-6.413, 11.015, -7.521], [-1.595, 2.755, -7.462], [-4.831, 8.276, -7.52], [-3.2, 5.534, -7.46], [3.17, 3.688, -8.155], [1.608, 2.758, -7.449], [-1.618, 11.957, -8.249], [1.594, 6.45, -8.079], [-3.192, 11.05, -7.512], [0.031, 5.546, -7.374], [-1.596, 8.307, -7.448], [-0.01, 9.194, -8.157], [-4.808, 8.285, -5.538], [-3.189, 11.049, -5.536], [-3.201, 5.53, -5.499], [-1.599, 8.301, -5.496], [-1.597, 2.753, -5.499], [0.01, 5.532, -5.449], [-0.015, -0.016, -5.538], [1.603, 2.755, -5.497], [-1.605, 11.963, -4.884], [-4.793, 11.952, -4.894], [-0.005, 9.217, -4.874], [-3.209, 9.208, -4.893], [1.608, 6.454, -4.86], [-1.602, 6.454, -4.87], [3.194, 3.676, -4.874], [0.002, 3.676, -4.87], [-1.594, 11.965, -2.917], [-4.783, 11.965, -2.917], [0.0, 9.204, -2.917], [-3.188, 9.204, -2.917], [1.594, 6.443, -2.917], [-1.594, 6.443, -2.917], [3.188, 3.682, -2.917], [0.0, 3.682, -2.917], [-4.783, 8.284, -2.277], [-3.188, 11.045, -2.277], [-3.188, 5.522, -2.277], [-1.594, 8.284, -2.277], [-1.594, 2.761, -2.277], [0.0, 5.522, -2.277], [0.0, 0.0, -2.277], [1.594, 2.761, -2.277], [-4.783, 8.284, -0.32], [-3.188, 11.045, -0.32], [-3.188, 5.522, -0.32], [-1.594, 8.284, -0.32], [-1.594, 2.761, -0.32], [0.0, 5.522, -0.32], [0.0, 0.0, -0.32], [1.594, 2.761, -0.32], [-1.594, 11.965, 0.32], [-4.783, 11.965, 0.32], [0.0, 9.204, 0.32], [-3.188, 9.204, 0.32], [1.594, 6.443, 0.32], [-1.594, 6.443, 0.32], [3.188, 3.682, 0.32], [0.0, 3.682, 0.32], [-1.594, 11.965, 2.277], [-4.783, 11.965, 2.277], [0.0, 9.204, 2.277], [-3.188, 9.204, 2.277], [1.594, 6.443, 2.277], [-1.594, 6.443, 2.277], [3.188, 3.682, 2.277], [0.0, 3.682, 2.277], [-4.783, 8.284, 2.917], [-3.188, 11.045, 2.917], [-3.188, 5.522, 2.917], [-1.594, 8.284, 2.917], [-1.594, 2.761, 2.917], [0.0, 5.522, 2.917], [0.0, 0.0, 2.917], [1.594, 2.761, 2.917], [-4.78, 8.288, 4.87], [-3.193, 11.048, 4.875], [-3.184, 5.522, 4.87], [-1.589, 8.287, 4.874], [-1.592, 2.759, 4.876], [0.001, 5.517, 4.875], [-0.001, 0.003, 4.876], [1.59, 2.758, 4.886], [-1.595, 11.969, 5.498], [-4.786, 11.962, 5.524], [0.01, 9.21, 5.492], [-3.186, 9.208, 5.495], [1.597, 6.44, 5.498], [-1.589, 6.443, 5.494], [3.189, 3.681, 5.517], [-0.004, 3.68, 5.524], [1.593, 6.445, 7.451], [-1.593, 11.963, 7.451], [3.176, 3.674, 7.476], [-1.586, 6.447, 7.451], [-3.181, 9.21, 7.452], [0.023, 9.218, 7.448], [-0.007, 3.683, 7.494], [-4.785, 11.958, 7.494], [-1.574, 8.295, 8.036], [1.588, 2.757, 8.1], [0.006, 5.536, 8.094], [-3.173, 11.043, 8.096], [-3.172, 5.514, 8.079], [-4.782, 8.302, 8.079], [3.165, 5.514, 8.129], [-1.614, 13.789, 8.13], [-1.483, 8.347, 9.978], [-3.168, 10.979, 10.054], [-0.049, 5.575, 10.051], [1.55, 2.734, 10.068], [3.181, 5.547, 10.08], [-6.358, 11.024, 10.082], [-3.169, 5.593, 10.049], [-4.715, 8.265, 10.049], [-0.015, 3.709, 10.628], [-4.767, 11.938, 10.631], [0.063, 9.24, 10.682], [-1.599, 6.513, 10.69], [-3.132, 9.166, 10.688], [3.164, 3.666, 10.735], [1.566, 6.469, 10.804], [-1.585, 11.925, 10.811], [3.154, 3.661, 12.211], [1.363, 6.764, 12.251], [-1.438, 11.599, 12.261], [-2.689, 7.669, 12.633], [-4.585, 11.47, 12.971], [-0.316, 4.104, 12.965], [0.394, 6.761, 13.562], [-1.936, 10.766, 13.571], [1.814, 7.581, 13.582], [-0.507, 11.579, 13.597], [2.425, 3.237, 13.592], [3.858, 4.073, 13.602], [-0.617, 6.385, 14.801], [-2.769, 10.086, 14.814], [-2.135, 5.501, 14.816], [-4.289, 9.205, 14.835], [-0.016, 1.839, 14.853], [1.516, 2.715, 14.852], [-2.022, 7.053, 15.662], [-2.888, 8.536, 15.675], [1.379, 1.177, 15.749], [0.118, 3.376, 15.743], [-4.146, 10.728, 15.753], [-0.744, 4.869, 15.731], [-0.076, 9.183, 15.778], [2.08, 5.486, 15.794], [-2.186, 12.86, 15.778], [0.0, 1.844, 16.613], [-2.135, 5.546, 16.582], [-4.25, 9.193, 16.618], [1.488, 2.704, 16.626], [-0.651, 6.402, 16.588], [-2.76, 10.052, 16.596], [3.879, 4.081, 17.863], [1.746, 7.784, 17.841], [-0.374, 11.438, 17.892], [2.391, 3.227, 17.886], [0.255, 6.918, 17.858], [-1.868, 10.574, 17.873], [2.506, 4.766, 18.74], [0.376, 8.449, 18.734], [-1.764, 12.114, 18.761], [3.778, 2.556, 18.754], [1.65, 6.245, 18.721], [-0.491, 9.91, 18.761], [-0.311, 4.128, 18.677], [-2.447, 7.79, 18.711], [-4.574, 11.477, 18.669], [2.424, 3.239, 19.641], [0.282, 6.932, 19.618], [-1.906, 10.564, 19.62], [3.908, 4.11, 19.598], [1.781, 7.783, 19.584], [-0.409, 11.429, 19.659], [1.534, 2.725, 20.914], [-0.606, 6.421, 20.896], [-2.814, 10.043, 20.9], [0.044, 1.874, 20.844], [-2.092, 5.557, 20.834], [-4.311, 9.181, 20.95]]}}], "notes_on_the_results": {"notes": ["the search could add or remove atoms at the chemical potentials given, as if from a reservoir, and the interface energy includes what that gained; had the two crystals been their only source, with pure elements left over, the same cells would give 2.87 J/m², or less if those elements reacted in turn"]}, "run_times": ["structure search with the learned potential PET-MAD, 2 runs (85 to 234 atoms): 668 to 1,157 s each on 16 vCPUs (AMD EPYC).", "r²SCAN relaxation in our DFT code (234 atoms): 369 s on 16 vCPUs (AMD EPYC).", "r²SCAN single point in our DFT code (234 atoms): 1,125 s on 16 vCPUs (AMD EPYC)."]}